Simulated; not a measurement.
{"formula": "Y5Pb3", "space_group": "P6_3/mcm", "property": "Raman spectrum", "method": {"name": "harmonic modes at Γ, from force constants by displacements in r²SCAN", "program": "The DFT code, with our own scripts for the modes and their symmetries", "known_error": "In our tests on 8 metals, half of 23 measured Raman lines were met within 2.1%, but three were 13 to 15% off."}, "notes": ["The lines' areas aren't calculated.", "Scattering by magnons is left out.", "The k-points can move a metal's low modes far: in our tests a denser mesh raised one by half in one metal, and made a large imaginary one real in another.", "The vibrations are calculated without spin–orbit coupling, which can shift them with such heavy atoms."], "caution": "Some of these results are doubtful; see the notes after them.", "values": {"lines_allowed_by_symmetry": 10, "strongest_line_cm-1": null, "strongest_line_percent_of_area": null, "strongest_line_efficiency_1e-9_per_cm_per_sr": null, "total_efficiency_1e-9_per_cm_per_sr": null, "lines": [{"frequency_cm-1": 43, "symmetry": "E1g", "kinetic_energy_and_motion": "Pb 68%, Y 32%"}, {"frequency_cm-1": 67, "symmetry": "E2g", "kinetic_energy_and_motion": "Pb 76%, Y 24%"}, {"frequency_cm-1": 79, "symmetry": "E1g", "kinetic_energy_and_motion": "Y 93%"}, {"frequency_cm-1": 86, "symmetry": "E2g", "kinetic_energy_and_motion": "Y 59%, Pb 41%"}, {"frequency_cm-1": 90, "symmetry": "A1g", "kinetic_energy_and_motion": "Pb 93%"}, {"frequency_cm-1": 103, "symmetry": "E2g", "kinetic_energy_and_motion": "Pb 55%, Y 45%"}, {"frequency_cm-1": 128, "symmetry": "E1g", "kinetic_energy_and_motion": "Y 75%, Pb 25%"}, {"frequency_cm-1": 139, "symmetry": "E2g", "kinetic_energy_and_motion": "Y 82%, Pb 18%"}, {"frequency_cm-1": 144, "symmetry": "A1g", "kinetic_energy_and_motion": "Y 93%"}, {"frequency_cm-1": 171, "symmetry": "E2g", "kinetic_energy_and_motion": "Y 90%"}], "optical_modes_by_where_symmetry_allows_them": {"Raman": "2A1g + 3E1g + 5E2g", "infrared": "2A2u + 4E1u", "neither Raman nor infrared": "3A2g + B1g + 3B1u + 2B2g + 2B2u + 3E2u"}}, "structure": {"cell": {"a": 9.032, "c": 6.662}, "sites": [["Y", "4d", "1/3", "2/3", 0], ["Y", "6g", 0.239, 0, 0.25], ["Pb", "6g", 0.6066, 0, 0.25]], "relaxed_in": "r²SCAN", "starting_structure": "a calculated one from the Materials Project"}, "ground_state": {"method": "r²SCAN", "program": "dft", "energy_above_hull_meV_per_atom": 0, "magnetic_order": "ferromagnetic", "kind_of_order_is_decided_in_this_method": false}, "notes_on_the_results": {"notes": ["In r²SCAN the crystal has no gap, so any laser would be in resonance.", "A separate calculation of its harmonic spectrum, by frozen waves, found no imaginary mode at its own wavevectors.", "The remaining notes are on the crystal's structure and ground state.", "The magnetic order is undecided, since the lowest states are too close to rank with confidence. DFT often gives a metal weak moments that the real one lacks, so this one's may not be real."]}, "run_times": {"this_property": ["r²SCAN finite-difference Γ-point phonons with their ground state (16 atoms, 288 k-points, spin-polarised): 34 min on 16 vCPUs (Intel Xeon)."]}}